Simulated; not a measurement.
{"film": "amorphous In–Ga–Zn oxide (In:Ga:Zn = 2:1:2)", "defect": "one added F", "method": "Plane-wave PAW DFT in our DFT code, at the one k-point (¼, ¼, ¼) and at the film's own fixed lattice. r²SCAN found the structures, with the middle of a smooth cutoff at 330 eV in the searches and then at 540 eV. HSE06, DD-PBE0 and HISS are single points at those structures, at 510 eV. DD-PBE0 has 1/ε∞ = 0.265 of exact exchange, by the film's calculated ε∞, and HISS is a double range-separated hybrid. An even number of electrons was relaxed without spin, and then tested for a lower magnetic state in r²SCAN, but not in the hybrids. \"HSE06, relaxed\" is no single point, but has each structure converged again in HSE06. At each charge DFT relaxed starting structures about the site. Where a first round of those gave a form of the wanted sort, with an even number of electrons, a learned potential proposed more. The lowest form of that sort was taken, which needn't be the lowest in the cell. Where hops were searched, it then settled, step by step, into any lower minimum that it reaches with its charge kept, either over less than 0.2 eV or, if that minimum is no hop away, by a way no higher than its lowest hop. The film wasn't annealed about it. Only the ion F⁻ was searched, between the film's atoms or in the place of an O that it pushes out. The first starts lay within about 3.5 Å of the chosen O, and were followed wherever they relaxed to. A formation energy has the Fermi level at the same method's conduction edge, counts F from ½F₂ at rest, and has Kumagai and Oba's correction for a charge's images. A site that has no such form, as one that traps nothing, has no value. Two sites that lead to one form count once. Each quantity is over the sites that have it in all the methods shown, if there are at least four, and a method that lacks over a fifth of its sites isn't shown. Any groups are by the metals about the defect's anion, or for a level or a filling about the O that was taken out.", "film's_making": "The film is modelled by 7 cubic, periodic and stoichiometric cells of 161 atoms, with no surface and no hydrogen of their own. A learned potential cooled each from a melt, at 10 K/ps from 1,900 to 700 K, at no pressure. 1 more of this film's cells was dropped for beginning to crystallise. r²SCAN relaxed the cells to zero pressure, though a cube keeps a shear stress of about 1 GPa, and aged them: it put a vacancy (neutral, and +2) or a proton at each O, or a hydride beside each metal atom, relaxed, undid that and relaxed again, and kept any form that was over 0.04 eV lower with no O–O or metal–metal bond. A wider search can still find lower ones. A sputtered or ALD film isn't made so, and its structure may differ.", "known_errors": {"levels": "At 30 sites of ten such defects in three compositions, r²SCAN's search was repeated with up to twice the starts and other random shakes. Of their 55 forms, 51 kept their energy within 0.05 eV. The other four differed by 0.3 to 0.5 eV (20 to 35% of r²SCAN's mean gap), two each way, so a search can miss a lower form. In cells four times as large, relaxed again in r²SCAN at the lower cutoff and with no new search, 55 formation energies moved by 0.13 eV, and 39 levels by 0.12 (root mean squares; both about 9% of that gap). Those of charged added O, of two holes and of two trapped electrons moved by up to 0.5. At the same structures, 16 r²SCAN levels differed in VASP by 0.04 eV, and 47 formation energies by 0.08 (root mean squares; 3 and 6% of that gap)."}, "lab_check": {"levels": "No energy or level of this defect in an amorphous film was compared with a measurement, so those and their trends with composition are unchecked. In crystals, the enthalpies of making ZnF₂ and GaF₃ from their metals' oxides and F₂, with O₂ given off, were compared with measured ones, at 298 K and with r²SCAN's harmonic modes. HSE06's were 2.5% off (0.05 eV for each F; a root mean square), within our bar of 0.2 eV, r²SCAN's and DD-PBE0's 3%, and HISS's 6%. HSE06's gap of amorphous InGaZnO₄ is 21% under measured ones, and DD-PBE0's and HISS's are 8 to 9% over."}, "density_g/cm³": 6.03, "sites": "14 in 7 cells, each an O that was chosen at random, apart from its cell's others", "of_which_are_in_a_lower_form_of_their_cell,_to_which_the_defect_led,_and_needn't_be_typical": 1, "of_which_had_their_hops_searched,_and_so_could_settle_lower": 14, "mean_gap_eV": {"r²SCAN": 1.2, "HSE06": 2.31, "DD-PBE0": 3.15, "HISS": 3.22, "HSE06, relaxed": 2.36}, "the formation energy at charge −1, in eV": {"sites": 12, "mean": {"r²SCAN": -2.95, "HSE06": -2.89, "DD-PBE0": -3.28, "HISS": -3.53, "HSE06, relaxed": -2.92}, "standard_deviation": {"r²SCAN": 0.2, "HSE06": 0.24, "DD-PBE0": 0.24, "HISS": 0.29, "HSE06, relaxed": 0.24}, "least": {"r²SCAN": -3.34, "HSE06": -3.29, "DD-PBE0": -3.68, "HISS": -4.04, "HSE06, relaxed": -3.32}, "most": {"r²SCAN": -2.51, "HSE06": -2.46, "DD-PBE0": -2.87, "HISS": -2.96, "HSE06, relaxed": -2.5}, "HSE06's_mean_by_the_metals": {"In2Zn": "-3.07 at 3 sites", "InZn2": "-2.91 at 5 sites"}}}